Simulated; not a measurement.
{"formula": "MnGa2F6", "space_group": "C2/c", "property": "surface energy and band edges", "of": {"face": "(1 1 -1)", "termination": "MnF, with F at 0.54 Å beneath it as cut"}, "method": {"name": "r²SCAN+U (U = 1.7 eV on Mn) on a slab", "program": "dft"}, "notes": ["The cut parts a slightly buckled plane of atoms, and a face that ends in the whole plane can have very different values.", "The cut breaks 7.7 Mn–F (2.10 to 2.12 Å) bonds per nm², for the two new faces together.", "With a U, the d or f electrons at a face may have several states, and no other was sought.", "The slab is bare and stoichiometric. A learned potential (PET-OMat) chose its cut and starting positions, from which r²SCAN+U relaxed it, with its middle held.", "The remaining notes are on the crystal's structure and ground state.", "In our tests on five chlorides and bromides, the gap in r²SCAN with a U was up to 1.5 eV too narrow. We have tested no fluoride, whose gap may be several eV too narrow.", "r²SCAN+U can choose the wrong magnetic order, or give one to a crystal that really has none."], "caution": "Some of these results are doubtful; see the notes after them.", "structure": {"cell": {"a": 10.929, "b": 7.982, "c": 6.862, "beta": 116.13}, "sites": [["Mn", "4e", 0, 0.2355, 0.25], ["Ga", "8f", 0.2125, 0.1708, 0.8358], ["F", "8f", 0.0713, 0.2527, 0.5903], ["F", "8f", 0.1428, 0.0415, 0.3032], ["F", "8f", 0.1608, 0.3851, 0.2614]], "relaxed_in": "r²SCAN+U (U = 1.7 eV on Mn)", "starting_structure": "a calculated one from the Alexandria database", "slab": {"atoms": 144, "thickness_A": 20.6, "surface_cell": {"a": 10.02, "b": 10.53, "gamma": 82.3}}}, "values": {"surface_energy_J_per_m2": null, "ionisation_energy_eV": null, "electron_affinity_eV": null}, "ground_state": {"method": "r²SCAN+U", "program": "dft", "energy_above_hull_meV_per_atom": 30, "magnetic_order": "antiferromagnetic"}, "notes_on_the_results": {"notes": ["More than 3.5 Å below the face, neighbouring atoms move 1.0 Å against each other as the slab relaxes, so it may no longer be a piece of this crystal. So its figures are unreliable, and none is given as a value."], "on_the_method": {"known_error": "None applies, since it gives no value."}}, "run_times": {"this_property": ["The learned potential PET-OMat, first guess at the structure, which DFT may not use (36 atoms): 10 s on 4 vCPUs (AMD EPYC).", "The learned potential PET-OMat, screening and relaxations of candidate slabs, 5 runs: from 8 s (at most 96 atoms) to 11 min (at most 200 atoms, 10 faces) on 16 vCPUs, summing to 20 min.", "r²SCAN+U relaxation in a fixed cell (72 atoms, 6 k-points, spin-polarised, cell with vacuum, 9 steps): 2.7 min on 16 vCPUs (Intel Xeon).", "r²SCAN+U single point, 3 runs (spin-polarised): from 19 s (36 atoms, 24 k-points) to 45 s (72 atoms, 6 k-points, cell with vacuum) on 16 vCPUs (AMD EPYC), summing to 86 s.", "r²SCAN+U single point (36 atoms, 20 k-points, spin-polarised): 40 s on 4 vCPUs (Intel Xeon 6975P-C).", "r²SCAN+U relaxation in a fixed cell, 7 runs (spin-polarised, cell with vacuum): from 1.7 min (108 atoms, 4 k-points, 6 steps) to 13 min (144 atoms, 4 k-points, 12 steps) on 16 vCPUs, summing to 39 min.", "r²SCAN+U relaxation in a fixed cell, 2 runs (spin-polarised, cell with vacuum): 6 s (72 atoms, 6 k-points, 6 steps) and 9 s (108 atoms, 4 k-points, 9 steps) on one H100 GPU.", "r²SCAN+U single point, 13 runs (spin-polarised, cell with vacuum): from 17 s (72 atoms, 4 k-points) to 4.0 min (108 atoms, 6 k-points) on 16 vCPUs, summing to 20 min.", "r²SCAN+U single point (72 atoms, 6 k-points, spin-polarised, cell with vacuum): 92 s on 4 vCPUs (AMD EPYC 9R45).", "r²SCAN+U single point with band energies, 7 runs (spin-polarised): from 9 s (36 atoms, 12 k-points, bands at 1 k-point) to 9.5 min (144 atoms, 4 k-points, bands at 14 k-points, cell with vacuum) on 16 vCPUs (Intel Xeon), summing to 35 min.", "HSE06 single point with band energies (36 atoms, 12 k-points, bands at 2 k-points, spin-polarised): 1.7 min on 16 vCPUs (Intel Xeon).", "HSE06 single point, 4 runs (spin-polarised, cell with vacuum): from 3.4 min (72 atoms, 2 k-points) to 13 min (108 atoms, 4 k-points) on 16 vCPUs (Intel Xeon), summing to 27 min.", "Together these used 39 vCPU-hours and 15 s of an H100.", "These runs were for 5 cuts of its faces together."]}}